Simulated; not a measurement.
{"formula": "Ba(BF4)2", "space_group": "C2/m", "property": "orbital make-up of the electronic states", "method": {"name": "r²SCAN, with Löwdin's projections of the states", "program": "our DFT code", "known_error": "In our tests on 61 crystals, our DFT code and VASP agreed within 0.05 eV on a centre and 1 point on a share nine times in ten, but another choice of orbitals often changes a share by 10 to 60% of itself, and typically moves a centre by 0.1 eV, or by 0.3 for an early metal's d and 0.7 for a metal's p."}, "notes": ["Our DFT code projects the states on free atoms' orbitals, made orthogonal by Löwdin's method, and our own script averages over energy, so counts and shares are approximate.", "A shell's centre is the mean energy of the middle 80% of its filled states, over all its element's atoms, and its marks are the means around their 10% and 90% points. Its count includes its share of the bonds, so a formally empty shell has one too.", "What a shell has below the lowest energy that is counted, as in the 2s bands of N, O and F, is left out, so its count can be short.", "Energies are from the valence-band top, and states are counted down to −12 eV, or −17 for Ba 5p. A shell may have gaps between its marks, so its centre is a mean and needn't be a level. Weight in a distant band can pull a mark far out, and the centre too.", "The shares of the highest filled and the lowest empty state are means over any states that are degenerate with them. Those within 0.3 eV can differ, since a flatter band nearby can outweigh that state.", "The rest of the states lies in shells that aren't named, such as most elements' outer s, or in no orbital, as between the atoms. At the lowest empty state it is so large that the named shells are a poor description. Most metals' empty p shells aren't projected on, so their neighbours' counts and shares take in part of that weight.", "The empty d shell of Ba is projected on for the shares, and not for the counts.", "The d shell of Ba is wide enough to take in part of the neighbours' states, so its weight in the filled states can be too high.", "These states are calculated without spin–orbit coupling, which would split Ba 5p.", "The remaining notes are on the crystal's structure and ground state.", "The gap of a halide in r²SCAN is typically 25 to 35% too narrow, by our tests."], "values": {"filled_shells": {"Ba 5p": {"electrons_per_atom": 6.0, "centre_eV": -8.41, "lower_mark_eV": -8.5, "upper_mark_eV": -6.7}, "B 2p": {"electrons_per_atom": 0.8, "centre_eV": -4.13, "lower_mark_eV": -4.5, "upper_mark_eV": -3.3}, "F 2p": {"electrons_per_atom": 5.6, "centre_eV": -1.89, "lower_mark_eV": -4.8, "upper_mark_eV": -0.2}}, "shares_within_0.3_eV_of_the_valence_band_top_percent": {"F 2p": 99}, "shares_within_0.3_eV_of_the_conduction_band_bottom_percent": {"Ba 5d": 67, "F 2p": 3, "B 2p": 2, "the rest": 27}, "shares_of_the_highest_filled_state_percent": {"F 2p": 100}, "shares_of_the_lowest_empty_state_percent": {"Ba 5d": 50, "B 2p": 2, "F 2p": 2, "the rest": 46}}, "structure": {"cell": {"a": 12.536, "b": 5.024, "c": 4.749, "beta": 112.01}, "sites": [["Ba", "2a", 0, 0, 0], ["B", "4i", 0.348, 0, 0.2876], ["F", "4i", 0.2292, 0, 0.1423], ["F", "4i", 0.4003, 0, 0.0691], ["F", "8j", 0.1153, 0.2711, 0.5342]], "relaxed_in": "r²SCAN", "starting_structure": "a measured one from the Crystallography Open Database"}, "ground_state": {"method": "r²SCAN", "program": "our DFT code", "energy_above_hull_meV_per_atom": 0, "magnetic_order": "none"}, "notes_on_the_results": {"notes": ["The highest energy at which Ba 5p holds most of the states is −8.29 eV, and the next band begins 2.20 eV above that."]}, "run_times": {"this_property": ["Our DFT code, r²SCAN single point with density of states, 2 runs (11 atoms, 6×6×6 k-mesh, 1,872-point k-mesh for the density of states): 15 to 24 s each on 16 vCPUs.", "Of these, the runs added for the analysis of the shells used 6.4 vCPU-minutes.", "Of these, the runs added for the analysis of the band edges used 4.0 vCPU-minutes."]}}